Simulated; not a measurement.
{"formula": "CaLaAsTe", "space_group": "R3m", "property": "electronic permittivity and Born charges", "method": {"name": "HSE06 perturbation theory, with the ions held, on the structure from r²SCAN+rVV10", "program": "dft", "known_error": "In our tests of HSE06 on 19 crystals without moments, the electronic permittivity was typically 2% from the measured one, and at worst 35% too low."}, "notes": ["The indices and the reflectance, at normal incidence, hold well below the gap and above the vibrations, and the polarisability is by Clausius and Mossotti's relation. A single permittivity is a mean over directions, and the single index and the reflectance follow from the mean electronic permittivity. The principal indices are listed lowest first, and the birefringence is their spread.", "Tensors have x along a and y in the plane of a and b, and a Born tensor is that of the atom at its site's listed position, with a row for each direction of the field.", "The structure's stability wasn't tested in HSE06.", "The values leave out spin–orbit coupling.", "The remaining notes are on the crystal's structure and ground state.", "Without spin–orbit coupling, a narrow gap in r²SCAN+rVV10 of a compound of Sb, Te, Hg or Tl can be too wide as well as too narrow.", "With spin–orbit coupling a gap in r²SCAN+rVV10 is usually too narrow, so it needn't be nearer the real one than the gap without."], "caution": "Some of these results are doubtful; see the notes after them.", "values": {"electronic_permittivity": 8.35, "refractive_index": 2.89, "principal_refractive_indices": [2.803, 2.933, 2.933], "birefringence": 0.13, "reflectance_below_the_gap": 0.236, "electronic_polarisability_Å3_per_formula_unit": 20.9, "electronic_permittivity_tensor": [[8.6, 0, 0], [0, 8.6, 0], [0, 0, 7.86]], "born_charges_e": [{"site": "Ca", "mean": 2.43, "tensor": [[2.23, 0, 0], [0, 2.23, 0], [0, 0, 2.83]]}, {"site": "La", "mean": 3.8, "tensor": [[4.25, 0, 0], [0, 4.25, 0], [0, 0, 2.89]]}, {"site": "As", "mean": -3.52, "tensor": [[-3.81, 0, 0], [0, -3.81, 0], [0, 0, -2.94]]}, {"site": "Te", "mean": -2.71, "tensor": [[-2.67, 0, 0], [0, -2.67, 0], [0, 0, -2.78]]}]}, "structure": {"cell": {"a": 4.428, "c": 21.755}, "sites": [["Ca", "3a", 0, 0, 0], ["La", "3a", 0, 0, 0.4823], ["As", "3a", 0, 0, 0.7434], ["Te", "3a", 0, 0, 0.2449]], "relaxed_in": "r²SCAN+rVV10", "starting_structure": "a calculated one from the Alexandria database"}, "ground_state": {"method": "r²SCAN+rVV10", "program": "dft", "energy_above_hull_meV_per_atom": 53, "magnetic_order": "none"}, "notes_on_the_results": {"notes": ["Those differ slightly, which adds to the error of any difference between the runs, and can by itself fail a check.", "The field's first k-mesh was too coarse, so HSE06's response is from a finer one.", "Where the gap without exact exchange is narrow or closed, as it is here, HSE06's electronic permittivity can be far off."]}, "run_times": {"this_property": ["HSE06 single point (4 atoms, 32 k-points): 11 s on 16 vCPUs (AMD EPYC).", "HSE06 DFPT permittivity and Born charges with their ground state (4 atoms, 32 k-points): 1.9 min on 16 vCPUs (AMD EPYC).", "r²SCAN DFPT permittivity and Born charges with their ground state (4 atoms, 32 k-points): 20 s on 4 vCPUs (AMD EPYC).", "r²SCAN DFPT permittivity and Born charges with their ground state (4 atoms, 108 k-points, 256-point k-mesh for the density and further k-points of its own for the field's response): 84 s on 4 vCPUs (AMD EPYC).", "HSE06 DFPT permittivity and Born charges with their ground state (4 atoms, 196 k-points, further k-points of its own for the field's response): 1.8 min on 32 vCPUs (Intel Xeon).", "Together these used 97 vCPU-minutes."]}}